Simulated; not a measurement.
{"formula": "Ag(C6H4N2)2(NO3)", "space_group": "C2", "property": "Bader charges", "method": {"name": "r²SCAN+rVV10, with Bader's analysis of the density", "program": "our DFT code", "known_error": "In our tests on over 100 crystals, our DFT code's and VASP's mean charges of an element differed by 0.01 e in the median, and by about 0.3 e at most, in perchlorates, where our DFT code's match a calculation with all the electrons."}, "notes": ["Sites are numbered by element in the order of the structure's list, and are given only where an element's atoms differ by 0.05 e or more.", "A Bader charge is not an oxidation state: in a salt it's usually smaller, and in an alloy it also counts how the atoms share the space.", "Our own script averages the atoms' charges, and gives any maximum of the density on a bond between two like atoms of a non-metal or metalloid to those atoms.", "The remaining notes are on the crystal's structure and ground state.", "r²SCAN+rVV10 puts Cu's and Ag's filled d levels too high, so such a compound's gap is typically 0.6 to 1.1 eV too narrow, and can close."], "values": {"mean_charges_e": {"Ag": 0.68, "C": 0.35, "O": -0.58, "N": -0.85, "H": 0.14}, "charges_of_unlike_sites_e": {"C1": 0.52, "C2": 0.59, "C3": -0.01, "C4": 0.08, "C5": 0.0, "C6": 0.93, "N1": 0.88, "N2": -1.29, "N3": -1.27, "H1": 0.16, "H2": 0.14, "H3": 0.1, "H4": 0.14}, "mean_basin_volumes_Å3": {"Ag": 20.1, "C": 10.0, "O": 14.5, "N": 15.1, "H": 5.6}}, "structure": {"cell": {"a": 27.087, "b": 6.385, "c": 3.535, "beta": 94.25}, "sites": [["Ag", "2a", 0, -0.0046, 0], ["C", "4c", 0.096, 0.2566, 0.0374], ["C", "4c", 0.1107, 0.9201, 0.8397], ["C", "4c", 0.1449, 0.3141, 0.0059], ["C", "4c", 0.1604, 0.9677, 0.7965], ["C", "4c", 0.178, 0.1696, 0.88], ["C", "4c", 0.1917, 0.8086, 0.667], ["O", "2b", 0, 0.3635, 0.5], ["O", "4c", 0.0347, 0.6582, 0.3624], ["N", "2b", 0, 0.559, 0.5], ["N", "4c", 0.0792, 0.0626, 0.9554], ["N", "4c", 0.2159, 0.6745, 0.5613], ["H", "4c", 0.0691, 0.3664, 0.1348], ["H", "4c", 0.0957, 0.7659, 0.7727], ["H", "4c", 0.1571, 0.4707, 0.0823], ["H", "4c", 0.2162, 0.2091, 0.8445]], "relaxed_in": "r²SCAN+rVV10", "starting_structure": "a measured one from the Crystallography Open Database"}, "ground_state": {"method": "r²SCAN+rVV10", "program": "our DFT code", "energy_above_hull_meV_per_atom": 428, "magnetic_order": "none"}, "notes_on_the_results": {"notes": ["The remaining notes are on the crystal's structure and ground state.", "Its volume ends 8% smaller than in the measured structure from which it began. The calculation leaves out thermal and zero-point expansion."]}, "run_times": {"this_property": ["Our DFT code, r²SCAN+rVV10 single point with Bader charges (29 atoms, 128 k-points): 26 s on 16 vCPUs (AMD EPYC)."]}}